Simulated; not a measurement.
{"property": "adsorption energy", "adsorbate": "SiMe3(NHSiMe3)", "adsorbate_name": "hexamethyldisilazane", "adsorbate_formula": "C6H19NSi2", "surface": "TiN(111), with a full layer of O in the places of the next N", "series": ["Adsorption of trimethylsilyl compounds, Me3SiX, on TiN(111), with a full layer of O in the places of the next N, changing the group X", "Adsorption of SiMe3(NHSiMe3) on TiN(111), changing how the surface is ended"], "definition": "The energy of the slab with one adsorbate, less those of the relaxed clean slab and the free adsorbate, so that a negative one means binding. It has no zero-point, thermal or spin–orbit term.", "method": "Plane-wave PAW DFT, with a dipole correction and Gaussian smearing of 0.2 eV, extrapolated to none. r²SCAN+rVV10 relaxed the slabs at a cutoff of 570 eV with a shifted 2×2 mesh, and their energies are single points with a shifted 3×3 mesh. rev-vdW-DF2 and vdW-DF2 each relaxed the lowest structure and its references again, with no search of its own (so a looser form may be lower in it) and with the slab scaled to its own lattice, at 510 eV (570 for vdW-DF2). The free adsorbate is in a box, at Γ with 0.01 eV of smearing, relaxed from a conformer that the learned potential OrbMol chose. The DFT code's cutoffs are the middle of a smooth edge, and its single points have its search for lower electronic states. The slab's runs have no spin.", "slab": "The slab was cut from the bulk crystal, with 7 atomic layers, of which 4 are Ti. The lowest 3 are held at the bulk's places. A held layer of O covers its back. Its pattern was then repeated in a wider cell. Its cell has 76 Ti, 57 N and 38 O, and one adsorbate on one side, which is 0.68 per nm².", "search": "The learned potential PET-MAD with D3 and another learned potential proposed poses from 240 starts and 48 further moves. DFT took a few steps in 10 trials, and went on to relax 5. The search was for the whole molecule, and didn't look for its reactions, whose products may lie much lower. Starts were put in contact, so a barrier may lie between the gas and a structure here.", "known_errors": "This sort of face wasn't checked against measurements. On others r²SCAN+rVV10 mostly bound small adsorbates too strongly, with mean errors of 23% for atoms, radicals and CO on bare metals, 31% for other molecules there and 41% on bare conducting compounds. Against the RPA on its own structures, on Cu, Ru, Mo and TiN, r²SCAN+rVV10 bound molecules more strongly by 0.42 eV on average (44%, in 38 cases), and atoms and radicals by 0.45 eV (12%, in 17). rev-vdW-DF2 did so by 21% and 13%. In 70 random cases, two searches that were at least as thorough as this one differed by over 0.05 eV in five (by up to 1.2 eV, or about 50%), and in a sixth only one of them found a minimum with the molecule whole. So a lower structure is missed in a few per cent or more. In 25 cases, 1.3 to 2 times the area moved the energy by 0.02 eV on average (1%), and 0.19 at most. On ten metallic faces two more held layers moved CO's and O's energies by 0.06 eV on average (2%), and by 0.13 at most.", "notes": ["The full, ordered layer is an idealised ending."], "adsorption_energy_eV": {"r²SCAN+rVV10": -1.13, "rev-vdW-DF2": -1.0, "vdW-DF2": -1.54}, "agreement": "The 3 functionals agree on the sign. They span 0.54 eV, or 48% of r²SCAN+rVV10's value.", "in_r²SCAN+rVV10": {"geometry": {"about": "A bond here is a distance within 0.4 Å of the sum of two covalent radii, or 0.3 Å with H.", "binding": "Its N is bonded to 1 Ti of the surface. Within the slab 3 Ti–N bonds opened.", "bonds_to_the_surface": {"adsorbate N (which had bonds to 1 H and 2 Si) to surface Ti (which had 3 N and 3 O among its neighbours)": {"ang": [2.14], "bond_index_ICOBI": [0.52]}}, "height_of_its_lowest_C_over_the_outermost_O_ang": 2.76, "its_most_changed_bonds_free_and_adsorbed_ang": {"Si–N": [[1.732, 1.849], [1.732, 1.843]], "Si–C": [[1.872, 1.854], [1.869, 1.852], [1.869, 1.853], [1.871, 1.856]], "N–H": [[1.01, 1.026]]}, "angles_free_and_adsorbed_deg": {"at its bonded N": [[114.5, 114.5, 131.0], [105.2, 105.5, 118.5]]}, "largest_move_in_the_slab_but_for_H_ang": {"Ti": 1.63}, "shortest_distance_to_its_periodic_images_ang": 6.04}, "parts_of_the_energy_eV": {"straining_the_slab": 1.51, "straining_the_adsorbate": 0.57, "between_its_periodic_images_without_the_slab": 0.0, "joining_the_two_in_those_shapes": -3.21}, "rVV10's_term_within_the_whole_eV": -0.54, "bader_charges_e": {"net_on_the_adsorbate's_atoms": 0.19, "at_its_closest_bonds_before_and_after": {"adsorbate N (which had bonds to 1 H and 2 Si)": [-1.99, -1.88], "surface Ti (which had 3 N and 3 O among its neighbours)": [2.09, 2.19]}}, "dipole_of_the_free_adsorbate_debye": 0.47, "work_function_clean_and_covered_eV": [5.63, 3.71], "d_band_centre_of_the_clean_site_from_the_fermi_level_eV": {"Ti": 0.69}, "other_relaxed_structures": [{"binding": "Its N is bonded to 1 Ti of the surface. Within the slab 3 Ti–N bonds opened.", "closest_bonds": ["adsorbate N (which had bonds to 1 H and 2 Si) to surface Ti (which had 3 N and 3 O among its neighbours), 2.15 Å"], "energy_from_the_same_zero_eV": -1.08}, {"binding": "No atom of it is within bonding distance of the surface, and it has no ordinary hydrogen bond.", "energy_from_the_same_zero_eV": -0.59}], "structure": {"about": "In Å, from the slab's nearest atom, with z along the outward normal.", "cell_ang": [[13.02, 0.0, 0.0], [-6.51, 11.276, 0.0], [0.0, 0.0, 33.0]], "adsorbate": ["Si 1.59 0.50 2.91", "C 2.77 -0.91 2.71", "H 2.91 -1.19 1.66", "H 3.75 -0.61 3.10", "H 2.46 -1.81 3.26", "C 2.17 2.06 2.10", "H 2.78 1.88 1.21", "H 2.78 2.61 2.81", "H 1.35 2.73 1.80", "C 1.28 0.94 4.70", "H 1.15 0.09 5.37", "H 0.42 1.60 4.82", "H 2.15 1.50 5.05", "C -2.62 -1.35 2.33", "Si -0.84 -1.54 2.80", "C 0.01 -3.04 2.12", "C -0.77 -1.59 4.66", "N 0.00 -0.03 2.14", "H -2.80 -1.18 1.27", "H -3.09 -0.52 2.88", "H -3.16 -2.26 2.60", "H 0.88 -2.82 1.49", "H 0.36 -3.67 2.94", "H -0.67 -3.63 1.51", "H -1.44 -2.41 4.96", "H -1.13 -0.69 5.15", "H 0.22 -1.84 5.05", "H -0.66 0.74 2.31"], "nearest_atoms_of_the_slab": ["Ti 0.00 0.00 0.00", "O -3.43 -0.39 -0.68", "O 4.10 1.98 -0.70", "O -0.35 -4.55 -0.71", "O 2.04 -2.76 -0.67", "O 1.36 3.17 -0.69", "O 1.71 0.20 -0.53", "O -0.70 -1.58 -0.54", "O 4.44 -0.99 -0.69", "O -1.03 1.39 -0.52", "O -3.09 -3.36 -0.69", "Ti 2.35 1.77 -1.72", "Ti -2.39 -1.75 -1.72", "Ti 0.34 -2.93 -1.71", "Ti 2.70 -1.19 -1.71", "Ti -2.06 -4.71 -1.60", "Ti -5.11 -0.58 -1.60", "O -5.83 -2.17 -0.70", "O 3.76 4.96 -0.70", "Ti -2.72 1.16 -1.71", "Ti 5.10 0.59 -1.59", "Ti 4.79 3.56 -1.63", "Ti -0.33 2.94 -1.71", "N 0.69 1.64 -2.91", "N -1.78 -0.20 -2.91", "N 1.05 -1.43 -2.91"]}}, "as_the_other_functionals_relaxed_it": {"rev-vdW-DF2": {"lattice_longer_by_percent": 0.1, "bond_from_its_N_to_Ti_ang": 2.15}, "vdW-DF2": {"lattice_longer_by_percent": 2.5, "bond_from_its_N_to_Ti_ang": 2.21}}, "orbital_levels_from_the_vacuum_eV": {"about": "An empty level within 1.2 eV of the vacuum is left out.", "r²SCAN+rVV10": {"free_adsorbate": {"highest_filled": -5.75}}}, "runs_below": "They are those on the slab with its adsorbate, and any that ran out of memory. The references' had like inputs, and are left out with their warnings. The first steps were stopped after six on purpose, which the DFT code can call a failure.", "run_times": ["run in the DFT code that needed more memory, 12 runs: 43 to 790 s each on 8 vCPUs (AMD EPYC, Intel Xeon).", "relaxations with a learned potential, and not DFT (199 atoms): 63 s on one shared H100.", "search for poses with the learned potential PET-MAD-S 1.6.0 and D3 (199 atoms): 2,541 s on 16 vCPUs (AMD EPYC).", "r²SCAN+rVV10 first steps from several poses in the DFT code, 3 runs (199 atoms): 1,306 to 5,025 s each on 16 vCPUs (Intel Xeon).", "r²SCAN+rVV10 relaxation, 5 runs (199 atoms): 502 to 2,403 s each on 16 vCPUs (AMD EPYC, Intel Xeon).", "r²SCAN+rVV10 single point, 3 runs (199 atoms): 426 to 1,017 s each on 32 vCPUs (AMD EPYC, Intel Xeon).", "rev-vdW-DF2 relaxation (199 atoms): 460 s on 16 vCPUs (AMD EPYC).", "rev-vdW-DF2 single point (199 atoms): 244 s on 32 vCPUs (Intel Xeon).", "vdW-DF2 relaxation (199 atoms): 1,050 s on 16 vCPUs (Intel Xeon).", "vdW-DF2 single point (199 atoms): 467 s on 32 vCPUs (Intel Xeon).", "run in the DFT code that needed more memory: 967 s on 16 vCPUs (AMD EPYC)."]}